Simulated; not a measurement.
{"formula": "La2AgZn3", "space_group": "Fmmm", "property": "orbital make-up of the electronic states", "method": {"name": "r²SCAN, with Löwdin's projections of the states", "program": "our DFT code", "known_error": "In our tests on 61 crystals, our DFT code and VASP agreed within 0.05 eV on a centre and 1 point on a share nine times in ten, but another choice of orbitals often changes a share by 10 to 60% of itself, and typically moves a centre by 0.1 eV, or by 0.3 for an early metal's d and 0.7 for a metal's p."}, "notes": ["Our DFT code projects the states on free atoms' orbitals, made orthogonal by Löwdin's method, and our own script averages over energy, so counts and shares are approximate.", "A shell's centre is the mean energy of the middle 80% of its filled states, over all its element's atoms, and its marks are the means around their 10% and 90% points. Its count includes its share of the bonds, so a formally empty shell has one too.", "In our tests against measurement (in arXiv:1505.05245 and arXiv:2007.11150), r²SCAN put the d states of Zn and Cd 1.6 to 3.2 eV too high.", "Energies are from the Fermi level, and states are counted down to −12 eV, or −17 for La 5d and Zn 3d. A shell may have gaps between its marks, so its centre is a mean and needn't be a level. Weight in a distant band can pull a mark far out, and the centre too.", "Densities of states are of both spins, and are converged to about 5%, except beside narrow peaks and in dips. Those at the Fermi level are averaged over about 0.1 eV, so beside a steep edge they take in its tail.", "The rest of the states lies in shells that aren't named, such as most elements' outer s, or in no orbital, as between the atoms. Most metals' empty p shells aren't projected on, so their neighbours' counts and shares take in part of that weight.", "The d shell of La is wide enough to take in part of the neighbours' states, so its weight in the filled states and at the Fermi level can be too high.", "The f shell of La is empty in the free atom, so its count is mixed in from other states, and its weight in the filled states and at the Fermi level depends much on the projection."], "structure": {"cell": {"a": 7.372, "b": 9.314, "c": 16.172}, "sites": [["La", "8f", 0.25, 0.25, 0.25], ["La", "8g", 0.2416, 0, 0], ["Ag", "8i", 0, 0, 0.1681], ["Zn", "8i", 0, 0, 0.337], ["Zn", "16m", 0, 0.2443, 0.4182]], "relaxed_in": "r²SCAN", "starting_structure": "a calculated one from the Alexandria database"}, "values": {"filled_shells": {"La 5d": {"electrons_per_atom": 2.7, "centre_eV": -1.9, "lower_mark_eV": -5.4, "upper_mark_eV": -0.2}, "La 4f": {"electrons_per_atom": 0.2, "centre_eV": -1.26, "lower_mark_eV": -5.1, "upper_mark_eV": -0.1}, "Ag 4d": {"electrons_per_atom": 9.7, "centre_eV": -5.21, "lower_mark_eV": -5.7, "upper_mark_eV": -4.6}, "Zn 3d": {"electrons_per_atom": 9.9, "centre_eV": -7.32, "lower_mark_eV": -7.6, "upper_mark_eV": -7.0}}, "states_at_the_fermi_level_per_eV_per_atom": 0.76, "mean_states_per_eV_per_atom_in_ranges_from_the_fermi_level": {"−1.5 to 0 eV": 0.58, "−0.3 to 0 eV": 0.67, "0 to 0.3 eV": 0.89, "0 to 1.5 eV": 0.69}, "shares_at_the_fermi_level_percent": {"La 5d": 56, "La 4f": 6, "Ag 4d": 1, "Zn 3d": 1, "the rest": 36}, "states_at_the_fermi_level_per_eV_per_atom_of_its_element": {"La 5d": 1.28, "La 4f": 0.14, "Ag 4d": 0.047, "Zn 3d": 0.011}}, "ground_state": {"method": "r²SCAN", "program": "our DFT code", "energy_above_hull_meV_per_atom": 20, "magnetic_order": "none"}, "notes_on_the_results": {"notes": ["Within 1.5 eV of the Fermi level the density of states, per eV and atom and averaged over about 0.1 eV, is highest (0.96) at +0.45 eV. It stays above half of that from −1.13 to +1.03 eV. Within 1.5 eV of the Fermi level it is lowest (0.22) at the lower end of that range."]}, "run_times": {"this_property": ["Our DFT code, r²SCAN single point with density of states (12 atoms, 7×7×7 k-mesh, 12×12×12 k-mesh for the density of states): 50 s on 16 vCPUs (AMD EPYC)."]}}